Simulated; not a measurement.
{"formula": "Sc8Fe2Au", "space_group": "C2/m", "property": "a calculation that gave no result", "of": {"calculation": "a Mössbauer calculation", "settings": {"element": "Au"}}, "method": {"name": "a Mössbauer calculation, for the crystal as relaxed in r²SCAN", "program": "dft"}, "notes": ["The remaining notes are on the crystal's structure and ground state.", "r²SCAN puts the magnetic metals Cr, Fe and Co too low in energy beside many of their compounds, so one that has been made can seem unstable, most of all where that element is among its competing phases.", "r²SCAN can give a metal moments that are too large, or that the real one lacks, and can choose the wrong order."], "structure": {"cell": {"a": 8.017, "b": 12.107, "c": 4.955, "beta": 105.76}, "sites": [["Sc", "4g", 0, 0.234, 0], ["Sc", "4i", 0.3725, 0, 0.1918], ["Sc", "8j", 0.1974, 0.1321, 0.5888], ["Fe", "4h", 0, 0.3151, 0.5], ["Au", "2a", 0, 0, 0]], "relaxed_in": "r²SCAN", "starting_structure": "a calculated one from the Alexandria database"}, "ground_state": {"method": "r²SCAN", "program": "dft", "energy_above_hull_meV_per_atom": 162, "magnetic_order": "antiferromagnetic"}, "notes_on_the_results": {"notes": ["The electrons settled in another state when they were calculated again."]}, "run_times": {"this_calculation": ["r²SCAN single point with electric field gradients, 3 runs (22 atoms, 441 k-points, spin-polarised, 800 eV cutoff): 62 to 91 min each on 16 vCPUs (AMD EPYC), summing to 3.9 h."]}}